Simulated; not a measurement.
{"subject": "4H-SiC with Tl on 1.56% of the C sites (7.6×10²⁰ cm⁻³)", "series": ["Dopants on 1.56% of the C sites of 4H-SiC (7.6×10²⁰ cm⁻³)", "Tl on C in 4H-SiC"], "host": {"name": "4H-SiC", "space_group": "P6_3mc", "conventional_vectors_ang": {"a": [1.539, -2.665, 0.0], "b": [-3.078, 0.0, 0.0], "c": [0.0, 0.0, -10.077]}, "about": "Its lattice was relaxed beforehand in our DFT code, with r²SCAN.", "conduction_edge_at": "M", "valence_edge_at": "Γ"}, "cell": {"about": "One neutral dopant in a periodic cell with the undoped lattice, so the dopants form an ordered array, all of them substitutional, with no pairs, clusters or compensating defects. It doesn't show whether so much can be dissolved, or how much of it would be active in a real sample. In particular, one neutral dopant can't form a negative DX centre by taking another's electron.", "formula": "Si64C63Tl", "nearest_dopants_apart_ang": 10.1, "vectors_ang": [[0.0, 0.0, 10.077], [12.311, 0.0, 0.0], [-6.156, 10.662, 0.0]]}, "structure": {"method": "r²SCAN in VASP 6.6.1 (our patched build), on a k-mesh of 3×3×3, through Γ, with our own optimiser. PBEsol first relaxed 12 starts with no symmetry in a cell of 72 atoms: the dopant on each of the 2 distinct sites, and on the best one or two, with its neighbours moved out or in, with a bond broken in either of two ways, and shaken. r²SCAN then relaxed the lowest few there, each with the symmetry that it nearly had, and the best once more with no symmetry and a bond stretched. The lowest, and up to three others that might be lower at this concentration, were then relaxed in this cell. A form with less symmetry is taken only if it's lower by about 0.03 eV. In r²SCAN, a dopant whose valence differs from the replaced atom's began with a moment, and unless one is given lost it, or was lower without it. A hybrid's own relaxation, which wasn't run, might trap a carrier that this leaves free.", "site": "C 2b, beside 4 Si (hexagonal)", "point_group": "3m", "keeps_the_site's_symmetry": true, "dopant's_move_ang": 0.05, "bonds_ang": ["Si 2.283", "Si 2.302", "Si 2.302", "Si 2.302"], "moment_bohr_magnetons": 0.99, "the_replaced_atom's_bonds_ang": ["Si 1.883", "Si 1.883", "Si 1.883", "Si 1.895"], "atoms_near_the_dopant_ang": ["Tl 0.000 0.000 0.000", "Si 0.000 0.000 -2.283", "Si 1.860 1.074 0.829", "Si -1.860 1.074 0.829", "Si 0.000 -2.148 0.829", "C -1.585 2.740 0.044", "C 1.581 -2.742 0.044", "C 3.165 0.002 0.044", "C 1.585 2.740 0.044", "C -3.165 0.002 0.044", "C -1.581 -2.742 0.044", "C 1.600 0.924 -2.587", "C -1.600 0.924 -2.587", "C 0.000 -1.847 -2.587", "C 1.594 0.920 2.660", "C -1.594 0.920 2.660", "C 0.000 -1.840 2.660", "Si -1.550 2.663 -1.859", "Si 1.531 -2.674 -1.859", "Si 3.081 0.011 -1.859", "Si 1.550 2.663 -1.859", "Si -3.081 0.011 -1.859", "Si -1.531 -2.674 -1.859", "Si 0.000 3.559 0.670", "Si 3.083 -1.780 0.670", "Si -3.083 -1.780 0.670", "Si 1.551 -0.896 3.196", "Si 0.000 1.791 3.196", "Si -1.551 -0.896 3.196"], "other_forms": [{"energy_over_it_eV": 0.15, "site": "C 2a, beside 4 Si (quasi-cubic)", "point_group": "3m", "keeps_the_site's_symmetry": true, "dopant's_move_ang": 0.06, "bonds_ang": ["Si 2.268", "Si 2.300", "Si 2.300", "Si 2.300"], "moment_bohr_magnetons": 0.99}], "notes": ["Another site or form lies close, and the other methods might prefer it."]}, "lattice_strain": {"method": "r²SCAN in VASP 6.6.1 (our patched build): the doped cell's stress, less the undoped cell's and corrected for the plane waves' cutoff and the forces left on its atoms, over the host's stiffness. This is the strain that would free the cell, to first order, averaged over the dopant's orientations. It includes the free carriers' own effect. The bands below are at the undoped lattice, and the gap's further change is the undoped host's under this strain, in r²SCAN.", "known_error": "Against measured lattices, for 17 dopants in Si, Ge, diamond, GaAs, GaSb and two oxides, the median error in the strain over the dopants' density was 0.25 Å³, or 9%, with every sign right, which passed our check. In those oxides, Nb's in SrTiO₃ was 1% too large, and Sn's in In₂O₃ 37% too small. It has no layered host.", "mean_linear_strain_percent": 0.591, "by_axis_percent": {"across c": 0.536, "along c": 0.701}, "linear_strain_over_the_dopants'_density_ang3": 7.82, "gap's_further_change_eV": -0.018}, "bands": {"method": "Each method is a self-consistent run in VASP 6.6.1 (our patched build) on the structure above, with a Gaussian smearing of 0.08 eV and no spin–orbit coupling. Our own script unfolds its orbitals by projecting them on the host's Bloch states. A doped cell's band edge is where most of the weight of the host's edge state has gone, so the dopant's own states may lie in the gap beyond it. Where the dopant splits degenerate states, an edge or valley is the mean of those that fold onto one k-point of the cell. Changes are from the same cell with no dopant, and an edge's own shift is against the mean potential at the cores of the host's atoms beyond the dopant's neighbours. A share on an atom is that of the weight within all the atoms' spheres. Carriers count as free where over half of their orbital (or 35%, if that gives a whole number of them) lies on the host's few states nearest the edge, or nearly all on its nearest dozen, and the edge itself holds some. Two filled orbitals that share one such state evenly count as one. The plane waves reach 430 eV, with the PAW files C_GW, Si_GW and Tl_d_GW. The array folds host states near the valence edge onto each other, and the dopant's self-consistent potential mixes them. The scattering potential is the root-mean-square matrix element between those that first become nearly level, about 0.14 eV from the edge and 0.59 Å⁻¹ apart, times the cell's volume. Where a second band is nearly level at the same wavevector, the mean includes the element with it too, which may be zero by symmetry. In the Born approximation the rate of scattering between them goes as its square. It isn't a mobility, and says nothing of scattering between other states. It's left out where the dopant mixes them strongly with further levels. Levels are from the doped cell's valence edge, and their ranges are over the k-points that were run. The dopant's own are the states with over a quarter of their weight on it, within the energies that were looked at.", "known_error": "Which of a dopant's carriers are bound, and its own levels, weren't checked against measurements, and one dopant in a cell can't be a mixture of charge states. Mo on 6.25% of In₂O₃'s In sites has no free electrons here in HSE06, though measured Mo-doped films have 2 to 5×10²⁰ cm⁻³. In our tests on F in ZnO and Al in Si, a cutoff of 620 eV with finer grids moved the meta-GGAs' change of gap, Fermi level and mass by at most 1%. For Al in 54 atoms of Si, a finer k-mesh moved HSE06's by 3%, 1% and under 1%. The array's shape matters. For 147 dopants in two shapes of cell, scaled to one concentration, r²SCAN's change of gap differed by a median of 0.012 eV (28% of it), and for one in ten by over 0.04 eV, or more than its own size.", "HSE06, a screened hybrid": {"k_mesh": "2×2×2, shifted off Γ", "spin": "It was started with a moment, and the array's moments are all parallel. An edge's level is the two spins' mean.", "outcome": "It gives no free carriers to the host's bands. The Fermi level lies in a partly filled band of the dopant's own making.", "moment_bohr_magnetons": {"cell": 1.0, "in_the_dopant's_sphere": 0.22, "in_its_neighbours'": 0.19}, "undoped_gap_eV": 3.136, "gap_change_eV": 0.13, "conduction_edge": {"shift_eV": 0.012, "weight_kept_percent": 93, "on_the_dopant_percent": 2.6, "split_in_the_minority_spin_between": [{"shift_eV": -0.14, "weight_percent": 21}, {"shift_eV": 0.063, "weight_percent": 72}], "minority_spin_over_majority_eV": 0.01}, "valence_edge": {"shift_eV": -0.117, "weight_kept_percent": 86, "on_the_dopant_percent": 0.6, "split_in_the_majority_spin_between": [{"shift_eV": -0.123, "weight_percent": 86}, {"shift_eV": 1.613, "weight_percent": 9}], "minority_spin_over_majority_eV": 0.011}, "valence_band_at_the_level_that_one_hole_for_each_dopant_would_reach": {"slope_over_the_undoped_band's": 0.93, "at_each_pair_of_k_points": [0.93, 0.92], "with_only_the_seven_nearest_put_down_to_the_array": 0.92, "with_the_array's_own_slowing": 0.82, "weight_kept_percent": 84, "on_the_dopant_percent": 0.4, "on_the_replaced_atom_when_undoped_percent": 1.2}, "scattering_potential_for_holes_eV_ang3": 110.0, "impurity_bands_in_the_gap": [{"spin": "minority", "range_at_its_few_k_points_eV": [1.37, 1.43], "on_the_dopant_percent": 31, "on_its_neighbours_percent": 26, "can_hold_electrons": 1}, {"spin": "majority", "range_at_its_few_k_points_eV": [1.2, 1.73], "on_the_dopant_percent": 31, "on_its_neighbours_percent": 25, "can_hold_electrons": 3}, {"spin": "minority", "range_at_its_few_k_points_eV": [1.79, 2.34], "on_the_dopant_percent": 32, "on_its_neighbours_percent": 27, "can_hold_electrons": 1}, {"spin": "minority", "range_at_its_few_k_points_eV": [2.19, 2.34], "on_the_dopant_percent": 31, "on_its_neighbours_percent": 26, "can_hold_electrons": 1}], "dopant's_own_levels": [{"shell": "p", "spin": "majority", "range_at_its_few_k_points_eV": [1.23, 1.31], "on_the_dopant_percent": 32}, {"shell": "p", "spin": "minority", "range_at_its_few_k_points_eV": [1.39, 1.43], "on_the_dopant_percent": 31}, {"shell": "p", "spin": "majority", "range_at_its_few_k_points_eV": [1.59, 1.72], "on_the_dopant_percent": 30}, {"shell": "p", "spin": "minority", "range_at_its_few_k_points_eV": [2.19, 2.33], "on_the_dopant_percent": 31}], "energies_looked_at_eV": [-1.1, 6.6], "notes": ["Its k-mesh is too coarse to give a wide band's mean level or filling, and may part one such band into several entries."]}, "r²SCAN, a meta-GGA": {"k_mesh": "4×4×4, shifted off Γ", "spin": "It was started with a moment, and the array's moments are all parallel. An edge's level is the two spins' mean.", "outcome": "It gives no free carriers to the host's bands. The Fermi level lies in a partly filled band of the dopant's own making.", "moment_bohr_magnetons": {"cell": 1.0, "in_the_dopant's_sphere": 0.21, "in_its_neighbours'": 0.18}, "undoped_gap_eV": 2.605, "gap_change_eV": 0.13, "conduction_edge": {"shift_eV": 0.016, "weight_kept_percent": 92, "on_the_dopant_percent": 2.8, "split_in_the_minority_spin_between": [{"shift_eV": -0.127, "weight_percent": 21}, {"shift_eV": 0.066, "weight_percent": 71}], "minority_spin_over_majority_eV": 0.011}, "valence_edge": {"shift_eV": -0.115, "weight_kept_percent": 86, "on_the_dopant_percent": 0.6, "split_in_the_majority_spin_between": [{"shift_eV": -0.119, "weight_percent": 86}, {"shift_eV": 1.523, "weight_percent": 9}], "minority_spin_over_majority_eV": 0.01}, "valence_band_at_the_level_that_one_hole_for_each_dopant_would_reach": {"slope_over_the_undoped_band's": 0.93, "at_each_pair_of_k_points": [0.93, 0.92], "with_only_the_seven_nearest_put_down_to_the_array": 0.92, "with_the_array's_own_slowing": 0.81, "weight_kept_percent": 83, "on_the_dopant_percent": 0.4, "on_the_replaced_atom_when_undoped_percent": 1.2}, "scattering_potential_for_holes_eV_ang3": 110.0, "impurity_bands_in_the_gap": [{"spin": "minority", "mean_eV": 1.3, "range_eV": [1.25, 1.34], "filled_percent": 100, "on_the_dopant_percent": 30, "on_its_neighbours_percent": 26, "can_hold_electrons": 1}, {"spin": "majority", "mean_eV": 1.33, "range_eV": [1.12, 1.64], "filled_percent": 100, "on_the_dopant_percent": 31, "on_its_neighbours_percent": 25, "can_hold_electrons": 3}, {"spin": "minority", "mean_eV": 1.78, "range_eV": [1.5, 2.01], "filled_percent": 50, "on_the_dopant_percent": 31, "on_its_neighbours_percent": 25, "can_hold_electrons": 2}], "dopant's_own_levels": [{"shell": "p", "lies": "in the gap", "spin": "majority", "mean_eV": 1.33, "range_eV": [1.13, 1.63], "filled_percent": 100, "on_the_dopant_percent": 31}, {"shell": "p", "lies": "in the gap", "spin": "minority", "mean_eV": 1.62, "range_eV": [1.25, 2.01], "filled_percent": 67, "on_the_dopant_percent": 31}], "energies_looked_at_eV": [-1.1, 6.1]}, "TASK, a meta-GGA made for band gaps": {"k_mesh": "4×4×4, shifted off Γ", "spin": "It was started with a moment, and the array's moments are all parallel. An edge's level is the two spins' mean.", "outcome": "It gives no free carriers to the host's bands. The Fermi level lies in a partly filled band of the dopant's own making.", "moment_bohr_magnetons": {"cell": 1.0, "in_the_dopant's_sphere": 0.22, "in_its_neighbours'": 0.19}, "undoped_gap_eV": 2.955, "gap_change_eV": 0.125, "conduction_edge": {"shift_eV": 0.008, "weight_kept_percent": 93, "on_the_dopant_percent": 2.9, "split_in_the_minority_spin_between": [{"shift_eV": -0.169, "weight_percent": 23}, {"shift_eV": 0.076, "weight_percent": 70}], "minority_spin_over_majority_eV": 0.014}, "valence_edge": {"shift_eV": -0.117, "weight_kept_percent": 86, "on_the_dopant_percent": 0.6, "split_in_the_majority_spin_between": [{"shift_eV": -0.122, "weight_percent": 86}, {"shift_eV": 1.668, "weight_percent": 9}], "minority_spin_over_majority_eV": 0.011}, "valence_band_at_the_level_that_one_hole_for_each_dopant_would_reach": {"slope_over_the_undoped_band's": 0.93, "at_each_pair_of_k_points": [0.93, 0.92], "with_only_the_seven_nearest_put_down_to_the_array": 0.92, "with_the_array's_own_slowing": 0.81, "weight_kept_percent": 83, "on_the_dopant_percent": 0.4, "on_the_replaced_atom_when_undoped_percent": 1.2}, "scattering_potential_for_holes_eV_ang3": 110.0, "impurity_bands_in_the_gap": [{"spin": "minority", "mean_eV": 1.43, "range_eV": [1.38, 1.46], "filled_percent": 100, "on_the_dopant_percent": 31, "on_its_neighbours_percent": 25, "can_hold_electrons": 1}, {"spin": "majority", "mean_eV": 1.46, "range_eV": [1.25, 1.78], "filled_percent": 100, "on_the_dopant_percent": 32, "on_its_neighbours_percent": 24, "can_hold_electrons": 3}, {"spin": "minority", "mean_eV": 1.94, "range_eV": [1.66, 2.18], "filled_percent": 50, "on_the_dopant_percent": 33, "on_its_neighbours_percent": 25, "can_hold_electrons": 2}], "dopant's_own_levels": [{"shell": "p", "lies": "in the gap", "spin": "majority", "mean_eV": 1.46, "range_eV": [1.26, 1.78], "filled_percent": 100, "on_the_dopant_percent": 32}, {"shell": "p", "lies": "in the gap", "spin": "minority", "mean_eV": 1.78, "range_eV": [1.38, 2.18], "filled_percent": 66, "on_the_dopant_percent": 32}], "energies_looked_at_eV": [-1.2, 6.6]}, "LAK, a meta-GGA made for gaps and bonding": {"k_mesh": "4×4×4, shifted off Γ", "spin": "It was started with a moment, and the array's moments are all parallel. An edge's level is the two spins' mean.", "outcome": "It gives no free carriers to the host's bands. The Fermi level lies in a partly filled band of the dopant's own making.", "moment_bohr_magnetons": {"cell": 1.0, "in_the_dopant's_sphere": 0.23, "in_its_neighbours'": 0.17}, "undoped_gap_eV": 3.008, "gap_change_eV": 0.107, "conduction_edge": {"shift_eV": -0.006, "weight_kept_percent": 93, "on_the_dopant_percent": 2.6, "split_in_the_minority_spin_between": [{"shift_eV": -0.217, "weight_percent": 20}, {"shift_eV": 0.008, "weight_percent": 9}, {"shift_eV": 0.065, "weight_percent": 64}], "minority_spin_over_majority_eV": 0.012}, "valence_edge": {"shift_eV": -0.113, "weight_kept_percent": 86, "on_the_dopant_percent": 0.6, "split_in_the_majority_spin_between": [{"shift_eV": -0.119, "weight_percent": 86}, {"shift_eV": 1.59, "weight_percent": 9}], "minority_spin_over_majority_eV": 0.012}, "valence_band_at_the_level_that_one_hole_for_each_dopant_would_reach": {"slope_over_the_undoped_band's": 0.92, "at_each_pair_of_k_points": [0.93, 0.92], "with_only_the_seven_nearest_put_down_to_the_array": 0.91, "with_the_array's_own_slowing": 0.81, "weight_kept_percent": 84, "on_the_dopant_percent": 0.4, "on_the_replaced_atom_when_undoped_percent": 1.2}, "scattering_potential_for_holes_eV_ang3": 110.0, "impurity_bands_in_the_gap": [{"spin": "majority", "mean_eV": 1.42, "range_eV": [1.2, 1.7], "filled_percent": 100, "on_the_dopant_percent": 31, "on_its_neighbours_percent": 25, "can_hold_electrons": 3}, {"spin": "minority", "mean_eV": 1.44, "range_eV": [1.4, 1.47], "filled_percent": 100, "on_the_dopant_percent": 31, "on_its_neighbours_percent": 27, "can_hold_electrons": 1}, {"spin": "minority", "mean_eV": 1.97, "range_eV": [1.7, 2.19], "filled_percent": 50, "on_the_dopant_percent": 32, "on_its_neighbours_percent": 27, "can_hold_electrons": 2}], "dopant's_own_levels": [{"shell": "p", "lies": "in the gap", "spin": "majority", "mean_eV": 1.42, "range_eV": [1.21, 1.7], "filled_percent": 100, "on_the_dopant_percent": 31}, {"shell": "p", "lies": "in the gap", "spin": "minority", "mean_eV": 1.8, "range_eV": [1.4, 2.19], "filled_percent": 67, "on_the_dopant_percent": 31}], "energies_looked_at_eV": [-1.1, 6.5]}, "agreement": "The methods agree on the number of free carriers. At the undoped lattice the gap widens in HSE06, r²SCAN, TASK and LAK."}, "run_times": ["PBEsol relaxation of a doped cell in VASP, 12 runs (72 atoms): 215 to 493 s each on 8 vCPUs (AMD EPYC).", "r²SCAN relaxation of a doped cell in VASP, 5 runs (72 to 128 atoms): 633 to 3,375 s each on 32 vCPUs (AMD EPYC, Intel Xeon).", "r²SCAN stress of the doped cell in VASP (128 atoms): 2,729 s on 32 vCPUs (AMD EPYC).", "r²SCAN stress of the undoped cell in VASP (128 atoms): 677 s on 32 vCPUs (AMD EPYC).", "r²SCAN bands of the doped cell in VASP (128 atoms): 2,253 s on 32 vCPUs (AMD EPYC).", "r²SCAN bands of the undoped cell in VASP (128 atoms): 928 s on 32 vCPUs (AMD EPYC).", "TASK bands of the doped cell in VASP (128 atoms): 1,739 s on 32 vCPUs (Intel Xeon).", "TASK bands of the undoped cell in VASP (128 atoms): 501 s on 32 vCPUs (Intel Xeon).", "LAK bands of the doped cell in VASP (128 atoms): 1,595 s on 32 vCPUs (AMD EPYC).", "LAK bands of the undoped cell in VASP (128 atoms): 839 s on 32 vCPUs (AMD EPYC).", "the doped cell's bands in VASP, with no result as it stopped with an error: 22,490 s on 32 vCPUs (AMD EPYC).", "HSE06 bands of the doped cell in VASP (128 atoms): 14,732 s on 32 vCPUs (Intel Xeon).", "HSE06 bands of the undoped cell in VASP (128 atoms): 6,507 s on 32 vCPUs (AMD EPYC)."]}